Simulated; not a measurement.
{"material": "amorphous B₄₀Mo₃₁W₁₉Ti₁₀", "nominal_atomic_percent": {"B": 40.0, "Mo": 31.0, "Ti": 10.0, "W": 19.0}, "how_its_cells_were_made": "The learned potential PET-MAD-S 1.6 cooled 6 melts of about 100 atoms (starting temperature 4100 to 4500 K) at 110 to 120 K/ps, with its pressure corrected to DFT's, to 45% of their starting temperature, and then to 300 K in a few ps. VASP, in r²SCAN at one k-point, without spin, then relaxed each glass's atoms and volume at 0 K. So fast a quench leaves more disorder than a real glass has, and the composition may really crystallise or unmix.", "cell": "Number 2 of 6. One cell's values scatter about the glass's.", "atoms_in_the_cell": {"B": 40, "Mo": 31, "Ti": 10, "W": 19}, "structure": {"method": "A learned potential's quench, relaxed in r²SCAN by VASP.", "cubic_cell_side_angstrom": 10.637, "positions_angstrom": {"B": [[2.15, 5.9, 0.61], [8.47, 9.37, 10.08], [10.01, 6.47, 3.24], [9.2, 0.57, 3.8], [4.86, 3.21, 1.55], [9.87, 6.87, 7.75], [7.77, 8.65, 5.36], [1.19, 9.59, 2.09], [5.05, 0.91, 8.34], [9.77, 1.84, 4.93], [2.29, 6.45, 6.98], [2.75, 4.21, 4.12], [2.78, 1.12, 10.18], [2.65, 2.1, 6.51], [7.71, 1.56, 10.06], [0.75, 9.78, 8.33], [3.32, 2.73, 4.9], [5.33, 3.79, 10.58], [1.08, 6.76, 8.39], [1.24, 0.72, 9.08], [5.75, 0.22, 4.89], [3.02, 7.64, 5.81], [4.81, 7.6, 8.96], [5.9, 6.1, 5.1], [8.15, 1.05, 2.44], [8.96, 5.39, 6.86], [4.94, 4.67, 5.6], [8.89, 6.66, 0.1], [0.27, 3.6, 0.76], [4.8, 9.94, 3.42], [2.9, 9.33, 6.09], [1.65, 7.22, 10.07], [5.24, 10.31, 1.68], [7.76, 4.33, 3.04], [2.51, 6.71, 2.39], [8.87, 1.43, 0.79], [5.0, 4.27, 7.38], [7.19, 4.18, 10.3], [8.34, 1.63, 8.36], [1.43, 9.9, 5.16]], "Mo": [[8.38, 5.49, 9.0], [9.79, 0.37, 9.46], [7.24, 2.86, 1.4], [3.15, 10.63, 1.85], [8.37, 8.02, 1.62], [7.55, 6.6, 3.76], [5.15, 9.38, 7.38], [0.82, 1.5, 0.7], [4.12, 5.29, 1.56], [10.18, 8.1, 9.61], [6.93, 7.87, 9.87], [5.56, 8.22, 2.05], [0.47, 5.08, 7.09], [5.43, 1.48, 2.96], [2.98, 2.54, 2.7], [0.64, 7.48, 1.55], [5.1, 2.26, 6.1], [2.94, 0.33, 7.83], [3.88, 6.16, 4.15], [9.22, 2.99, 6.91], [9.78, 10.14, 1.53], [1.69, 9.62, 10.43], [9.84, 2.55, 2.58], [6.97, 10.62, 8.73], [0.93, 0.65, 3.56], [8.02, 0.48, 6.21], [5.73, 5.52, 9.17], [9.42, 6.96, 5.5], [7.02, 4.54, 6.28], [7.14, 10.52, 0.81], [7.34, 9.89, 3.59]], "Ti": [[0.29, 5.38, 10.05], [10.18, 8.96, 4.05], [1.02, 3.06, 5.03], [2.67, 8.68, 3.64], [3.38, 0.48, 4.86], [2.95, 5.53, 9.03], [0.36, 0.66, 6.56], [4.57, 9.73, 10.07], [6.53, 2.87, 8.52], [8.98, 9.13, 7.5]], "W": [[1.14, 2.82, 8.41], [3.83, 2.8, 8.56], [5.63, 4.12, 3.57], [2.8, 8.28, 8.29], [6.69, 5.69, 1.2], [3.69, 7.57, 0.38], [5.03, 1.54, 0.08], [2.58, 3.52, 0.24], [9.26, 5.1, 1.6], [1.32, 6.23, 4.61], [2.93, 4.34, 6.42], [4.62, 6.49, 6.92], [1.2, 4.77, 2.44], [0.84, 8.26, 6.53], [9.5, 4.51, 4.52], [7.6, 2.32, 4.35], [7.21, 7.13, 6.94], [9.25, 3.15, 9.92], [5.4, 8.39, 4.96]]}}, "density": {"method": "The volume that VASP's r²SCAN gave after the learned potential's quench.", "known_error": "Against 31 measured amorphous metals it was 3% high on average, and its root-mean-square error in a change was 9%.", "g_per_cm3": 10.2}, "resistivity": {"method": "Calculated by the Kubo–Greenwood formula, in r²SCAN without spin, by our plane-wave PAW DFT code, at 500 eV on a shifted 3×3×3 mesh. The formula's delta function is broadened to a half-width of 0.1 eV at 1/e of its height. The conductivity is averaged over the axes. The structure is VASP's relaxed one, with no thermal motion, so the temperature enters only by the Fermi function. Spin–orbit coupling, localisation beyond the cell, and a real sample's impurities, voids and surfaces are left out.", "known_error": "It narrowly missed our bar on 93 measured amorphous metals with under 40% of Mn, Fe and Co. It was about 10% low on average, and the root-mean-square error of the logarithm was 26% (32% among films), against 53% for one constant. By a split made afterwards, the 71 that are based on transition metals give 21% against 28%, with 83% of clearly different pairs in the right order, where our bar is 85%. All ten that measure over 300 µΩ cm came out at 0.4 to 0.7 of that. Only one of the 93 held nitrogen, and none was a boride or phosphide of an early transition metal.", "cautions": ["Some of these results are doubtful; see the notes after them."], "at_300_k_microohm_cm": 181.0, "at_other_broadenings_microohm_cm": {"0.05 eV": 201.0, "0.2 eV": 174.0, "0.4 eV": 163.0}, "notes_on_the_results": {"cautions": ["In this cell, the program found no broadening at which the conductivity is level at 300 K.", "Among the checked alloys that were calculated at 100 to 200 µΩ cm, one constant did as well as this method (22%), so a small difference from another such alloy may not be real."]}}, "density_of_states": {"method": "Our sums over the same levels, in r²SCAN without spin, by our plane-wave PAW DFT code, each broadened by exp(−x²/s²) with s = 0.15 eV, and counting both spins.", "known_error": "It wasn't checked against measurements. A measured Sommerfeld coefficient is larger than the bare one, by the electrons' coupling to vibrations and spins.", "at_the_fermi_level_per_ev_and_atom": 0.43}, "run_times": ["r²SCAN ground state and Kubo–Greenwood sums in our DFT code (100 atoms): 123 s on 16 vCPUs (AMD EPYC)."]}